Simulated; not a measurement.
{"formula": "BiRhS", "space_group": "P2_13", "property": "second-order optical susceptibility", "method": {"name": "r²SCAN perturbation theory to third order, for the electrons at low frequency with the ions held", "program": "The DFT code, with our own scripts for the figures over directions", "known_error": "In our tests on CdTe, ZnGeP₂, GaAs and ZnO, whose gaps in r²SCAN are under 1.5 eV, the largest entries were 1.2, 1.2, 1.35 and 3.2 times those measured with infrared light (ZnO's by Zu et al., arXiv:2304.14532), and a smaller entry was far rougher."}, "notes": ["The response has local fields but no excitons, and keeps r²SCAN's own gap, which is about 0.8 eV on its k-mesh, though a mesh can miss the band edges.", "d is half of χ⁽²⁾, in Voigt's notation with x, y and z along a, b and c. Symmetry, and Kleinman's at low frequency, gives the entries that aren't listed, and all change sign in the inverted crystal.", "A powder's d is Kurtz and Perry's root mean square over orientations, which ignores phase matching. The largest d is a size, without its sign.", "A direction in square brackets is a lattice vector's.", "If spin–orbit coupling, which this response leaves out, makes the real gap narrower than r²SCAN's is without it, the electrons' response is probably larger, and if it closes or inverts the gap these values don't hold.", "The tests that give the known error had no compound of Bi.", "The remaining notes are on the crystal's structure and ground state.", "Without spin–orbit coupling, the gap in r²SCAN of a compound of Pb, Bi or Po can be far wider than the real one, as it is in PbTe and Bi₂Te₃.", "With spin–orbit coupling a gap in r²SCAN is usually too narrow, so it needn't be nearer the real one than the gap without."], "values": {"powder_d_pm_per_V": 162, "largest_d_with_pump_and_harmonic_polarised_alike_pm_per_V": 222, "light_polarised_for_that_d": "along [111]", "d_pm_per_V": {"d14": -192}, "refractive_index": 4.953, "miller_ratio_pm_per_V": 0.012}, "structure": {"cell": {"a": 6.183}, "sites": [["Bi", "4a", 0.3723, 0.3723, 0.3723], ["Rh", "4a", 0.0205, 0.0205, 0.0205], ["S", "4a", 0.6185, 0.6185, 0.6185]], "relaxed_in": "r²SCAN", "starting_structure": "a calculated one from the Materials Project"}, "ground_state": {"method": "r²SCAN", "program": "dft", "energy_above_hull_meV_per_atom": 0, "magnetic_order": "none"}, "notes_on_the_results": {"notes": ["Miller's ratio is the powder's d over the cube of the mean linear susceptibility. The run bounds its own numerical error at 0.18 pm/V in an entry of d."]}, "run_times": {"this_property": ["r²SCAN DFPT Raman tensors and χ⁽²⁾ with their ground state (12 atoms, 4×4×4 k-mesh, 6×6×6 k-mesh for the density and further k-points of its own for the field's response): 1.9 min on 16 vCPUs (AMD EPYC)."]}}